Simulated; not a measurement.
{"material": "amorphous Ba₀.₇Ti₀.₃O₁.₃ on 4H-SiC", "family": "amorphous insulators on GaN and silicon carbide", "design": {"channel": "4H-SiC", "host": "Ba", "guest": "Ti", "share": 0.3, "nitrogen": 0}, "what": "one periodic stack of amorphous Ba₀.₇Ti₀.₃O₁.₃ and 4H-SiC(0001), with two interfaces", "formula": "Ba28Ti12C120H24O64Si120", "method": "Quenched from the melt with the learned potential PET-MAD, and partly relaxed in r²SCAN with the channel's inner planes held. The barriers use this stack's line-up, HSE06 edges for the channel, and dielectric-dependent PBE0 edges for the vibrating glass. The channel is two mirrored halves, whose backs are capped with hydrogen and face each other across a gap.", "check_against_measurements": {"summary": "Barriers for holes were compared with 18 photoemission values from three groups, mostly of simple oxides on GaN. A change of insulator within one group's values was 0.63 eV off, against 1.03 eV for predicting no change, but among the metal oxides alone it was hardly better than predicting no change. Barriers for electrons failed the same check (1.6 eV off, no better than no change), and oxynitrides, the interface's own dipole and the other properties are unchecked.", "properties": {"barrier for holes": {"bar": "missed, with an error in a change of 0.63 eV, where 0.5 was allowed and predicting no change gives 1.03", "least_change_taken_as_resolved": "0.65 eV"}}, "failed": {"barrier for electrons": "an error in a change of 1.63 eV, against a bar of 0.50 and 1.60 for predicting no change"}}, "known_limit": "Against 12 measured cases on GaN and SiC, ten of this method's conduction edges were within about 0.8 eV, as often high as low. MgO's was about 3 eV too low, and that of an oxide of Al and Ti 1.5 eV too high. So a change in the barrier for electrons between insulators was no better than predicting none.", "caveats": ["By our own rule, a cell is partly crystallised if its cations' strongest Bragg peak is over half a perfect crystal's. Glassy ones have 0.15 to 0.4 of it, and some lie between.", "The hybrid's gaps of these glasses can miss those of real films by about 2 eV either way. Silica's is 9.9 eV against a measured 8.9 (Afanas'ev and Stesmans, 2000), and MgO's barriers on GaN are 2.3 eV for holes and 0.1 for electrons, against a measured 1.2 and 2.8 (Supardan and colleagues, 2019)."], "quench_ps": 13.8, "partly_crystallised": false, "strongest_bragg_peak_of_the_cations": 0.228, "barriers_ev": {"electrons": 1.111, "holes": 0.93}, "r2scan_gap_at_one_k_point_ev": 1.169, "largest_force_left_ev_angstrom": 0.228, "structure_from_learned_potential": {"lattice_angstrom": [[9.228, 5.328, 0.0], [-9.228, 5.328, 0.0], [0.0, 0.0, 50.868]], "sites_fractional": [["Si", 0.0012, 0.5106, 0.5393], ["Si", 0.1665, 0.8337, 0.5407], ["Si", 0.9949, 0.001, 0.5401], ["Si", 0.1661, 0.3395, 0.5415], ["Si", 0.3304, 0.6707, 0.5408], ["Si", 0.3368, 0.1687, 0.542], ["Si", 0.4993, 0.4968, 0.5417], ["Si", 0.6686, 0.8313, 0.5379], ["Si", 0.5004, 0.0005, 0.5313], ["Si", 0.6665, 0.3347, 0.5408], ["Si", 0.8313, 0.6655, 0.5288], ["Si", 0.8336, 0.1678, 0.5377], ["C", 0.1679, 0.6714, 0.5261], ["C", 0.3325, 0.0006, 0.527], ["C", 0.1663, 0.1675, 0.5287], ["C", 0.335, 0.5035, 0.5281], ["C", 0.502, 0.8333, 0.5264], ["C", 0.5003, 0.3331, 0.5275], ["C", 0.6627, 0.664, 0.5257], ["C", 0.8318, 0.0001, 0.5256], ["C", 0.6671, 0.1692, 0.5262], ["C", 0.8304, 0.498, 0.5253], ["C", 0.9995, 0.8353, 0.5267], ["C", 0.9989, 0.3378, 0.5272], ["Si", 0.1671, 0.6671, 0.4896], ["Si", 0.3325, 0.0002, 0.4891], ["Si", 0.167, 0.1679, 0.4907], ["Si", 0.3328, 0.4996, 0.4906], ["Si", 0.5, 0.8325, 0.4887], ["Si", 0.4992, 0.3333, 0.4903], ["Si", 0.6644, 0.6655, 0.4883], ["Si", 0.8338, 0.0005, 0.489], ["Si", 0.6671, 0.1678, 0.4886], ["Si", 0.8326, 0.4985, 0.4883], ["Si", 0.0013, 0.8348, 0.4887], ["Si", 0.0011, 0.3346, 0.4899], ["C", 0.1667, 0.5, 0.477], ["C", 0.3333, 0.8333, 0.477], ["C", 0.1667, 1.0, 0.477], ["C", 0.3333, 0.3333, 0.477], ["C", 0.5, 0.6667, 0.477], ["C", 0.5, 0.1667, 0.477], ["C", 0.6667, 0.5, 0.477], ["C", 0.8333, 0.8333, 0.477], ["C", 0.6667, 1.0, 0.477], ["C", 0.8333, 0.3333, 0.477], ["C", 0.0, 0.6667, 0.477], ["C", 0.0, 0.1667, 0.477], ["Si", 0.1667, 0.5, 0.4397], ["Si", 0.3333, 0.8333, 0.4397], ["Si", 0.1667, 1.0, 0.4397], ["Si", 0.3333, 0.3333, 0.4397], ["Si", 0.5, 0.6667, 0.4397], ["Si", 0.5, 0.1667, 0.4397], ["Si", 0.6667, 0.5, 0.4397], ["Si", 0.8333, 0.8333, 0.4397], ["Si", 0.6667, 1.0, 0.4397], ["Si", 0.8333, 0.3333, 0.4397], ["Si", 0.0, 0.6667, 0.4397], ["Si", 0.0, 0.1667, 0.4397], ["C", 0.1667, 0.6667, 0.4273], ["C", 0.3333, 0.0, 0.4273], ["C", 0.1667, 0.1667, 0.4273], ["C", 0.3333, 0.5, 0.4273], ["C", 0.5, 0.8333, 0.4273], ["C", 0.5, 0.3333, 0.4273], ["C", 0.6667, 0.6667, 0.4273], ["C", 0.8333, 0.0, 0.4273], ["C", 0.6667, 0.1667, 0.4273], ["C", 0.8333, 0.5, 0.4273], ["C", 0.0, 0.8333, 0.4273], ["C", 0.0, 0.3333, 0.4273], ["Si", 0.1667, 0.6667, 0.3902], ["Si", 0.3333, 0.0, 0.3902], ["Si", 0.1667, 0.1667, 0.3902], ["Si", 0.3333, 0.5, 0.3902], ["Si", 0.5, 0.8333, 0.3902], ["Si", 0.5, 0.3333, 0.3902], ["Si", 0.6667, 0.6667, 0.3902], ["Si", 0.8333, 0.0, 0.3902], ["Si", 0.6667, 0.1667, 0.3902], ["Si", 0.8333, 0.5, 0.3902], ["Si", 0.0, 0.8333, 0.3902], ["Si", 0.0, 0.3333, 0.3902], ["C", 1.0, 0.5, 0.378], ["C", 0.1667, 0.8333, 0.378], ["C", 0.0, 0.0, 0.378], ["C", 0.1667, 0.3333, 0.378], ["C", 0.3333, 0.6667, 0.378], ["C", 0.3333, 0.1667, 0.378], ["C", 0.5, 0.5, 0.378], ["C", 0.6667, 0.8333, 0.378], ["C", 0.5, 1.0, 0.378], ["C", 0.6667, 0.3333, 0.378], ["C", 0.8333, 0.6667, 0.378], ["C", 0.8333, 0.1667, 0.378], ["Si", 1.0, 0.5, 0.3407], ["Si", 0.1667, 0.8333, 0.3407], ["Si", 0.0, 0.0, 0.3407], ["Si", 0.1667, 0.3333, 0.3407], ["Si", 0.3333, 0.6667, 0.3407], ["Si", 0.3333, 0.1667, 0.3407], ["Si", 0.5, 0.5, 0.3407], ["Si", 0.6667, 0.8333, 0.3407], ["Si", 0.5, 1.0, 0.3407], ["Si", 0.6667, 0.3333, 0.3407], ["Si", 0.8333, 0.6667, 0.3407], ["Si", 0.8333, 0.1667, 0.3407], ["C", 0.1667, 0.6667, 0.3283], ["C", 0.3333, 0.0, 0.3283], ["C", 0.1667, 0.1667, 0.3283], ["C", 0.3333, 0.5, 0.3283], ["C", 0.5, 0.8333, 0.3283], ["C", 0.5, 0.3333, 0.3283], ["C", 0.6667, 0.6667, 0.3283], ["C", 0.8333, 0.0, 0.3283], ["C", 0.6667, 0.1667, 0.3283], ["C", 0.8333, 0.5, 0.3283], ["C", 0.0, 0.8333, 0.3283], ["C", 0.0, 0.3333, 0.3283], ["H", 0.1667, 0.6667, 0.3073], ["H", 0.3333, 0.0, 0.3073], ["H", 0.1667, 0.1667, 0.3073], ["H", 0.3333, 0.5, 0.3073], ["H", 0.5, 0.8333, 0.3073], ["H", 0.5, 0.3333, 0.3073], ["H", 0.6667, 0.6667, 0.3073], ["H", 0.8333, 0.0, 0.3073], ["H", 0.6667, 0.1667, 0.3073], ["H", 0.8333, 0.5, 0.3073], ["H", 0.0, 0.8333, 0.3073], ["H", 0.0, 0.3333, 0.3073], ["Si", 0.0029, 0.5035, 0.9977], ["Si", 0.1643, 0.8403, 0.9992], ["Si", 0.9955, 0.9973, 0.0076], ["Si", 0.1667, 0.3286, 0.9991], ["Si", 0.3314, 0.672, 0.9962], ["Si", 0.3332, 0.1629, 0.0095], ["Si", 0.4998, 0.4959, 0.9964], ["Si", 0.6635, 0.834, 0.9968], ["Si", 0.4978, 0.0081, 0.9981], ["Si", 0.6676, 0.3331, 0.0083], ["Si", 0.8296, 0.6683, 0.9984], ["Si", 0.835, 0.1739, 0.9964], ["C", 0.1654, 0.6716, 0.0112], ["C", 0.3327, 0.9979, 0.0141], ["C", 0.166, 0.1638, 0.014], ["C", 0.3338, 0.5003, 0.01], ["C", 0.4996, 0.8389, 0.0103], ["C", 0.4988, 0.3326, 0.0135], ["C", 0.663, 0.6662, 0.0107], ["C", 0.8315, 0.0038, 0.011], ["C", 0.6678, 0.1666, 0.0126], ["C", 0.8331, 0.5025, 0.0119], ["C", 0.9952, 0.8308, 0.0132], ["C", 0.0016, 0.3348, 0.0112], ["Si", 0.1671, 0.6671, 0.0484], ["Si", 0.3334, 0.9979, 0.0508], ["Si", 0.1662, 0.1668, 0.0515], ["Si", 0.3339, 0.5019, 0.0479], ["Si", 0.4994, 0.8334, 0.048], ["Si", 0.5001, 0.3344, 0.0512], ["Si", 0.6649, 0.6669, 0.0482], ["Si", 0.832, 0.0005, 0.0494], ["Si", 0.6674, 0.1656, 0.05], ["Si", 0.8344, 0.5012, 0.0498], ["Si", 0.9987, 0.8317, 0.0503], ["Si", 0.0008, 0.3345, 0.0485], ["C", 0.1667, 0.5, 0.0618], ["C", 0.3333, 0.8333, 0.0618], ["C", 0.1667, 1.0, 0.0618], ["C", 0.3333, 0.3333, 0.0618], ["C", 0.5, 0.6667, 0.0618], ["C", 0.5, 0.1667, 0.0618], ["C", 0.6667, 0.5, 0.0618], ["C", 0.8333, 0.8333, 0.0618], ["C", 0.6667, 1.0, 0.0618], ["C", 0.8333, 0.3333, 0.0618], ["C", 0.0, 0.6667, 0.0618], ["C", 0.0, 0.1667, 0.0618], ["Si", 0.1667, 0.5, 0.099], ["Si", 0.3333, 0.8333, 0.099], ["Si", 0.1667, 1.0, 0.099], ["Si", 0.3333, 0.3333, 0.099], ["Si", 0.5, 0.6667, 0.099], ["Si", 0.5, 0.1667, 0.099], ["Si", 0.6667, 0.5, 0.099], ["Si", 0.8333, 0.8333, 0.099], ["Si", 0.6667, 1.0, 0.099], ["Si", 0.8333, 0.3333, 0.099], ["Si", 0.0, 0.6667, 0.099], ["Si", 0.0, 0.1667, 0.099], ["C", 0.1667, 0.6667, 0.1114], ["C", 0.3333, 0.0, 0.1114], ["C", 0.1667, 0.1667, 0.1114], ["C", 0.3333, 0.5, 0.1114], ["C", 0.5, 0.8333, 0.1114], ["C", 0.5, 0.3333, 0.1114], ["C", 0.6667, 0.6667, 0.1114], ["C", 0.8333, 0.0, 0.1114], ["C", 0.6667, 0.1667, 0.1114], ["C", 0.8333, 0.5, 0.1114], ["C", 0.0, 0.8333, 0.1114], ["C", 0.0, 0.3333, 0.1114], ["Si", 0.1667, 0.6667, 0.1485], ["Si", 0.3333, 0.0, 0.1485], ["Si", 0.1667, 0.1667, 0.1485], ["Si", 0.3333, 0.5, 0.1485], ["Si", 0.5, 0.8333, 0.1485], ["Si", 0.5, 0.3333, 0.1485], ["Si", 0.6667, 0.6667, 0.1485], ["Si", 0.8333, 0.0, 0.1485], ["Si", 0.6667, 0.1667, 0.1485], ["Si", 0.8333, 0.5, 0.1485], ["Si", 0.0, 0.8333, 0.1485], ["Si", 0.0, 0.3333, 0.1485], ["C", 1.0, 0.5, 0.1608], ["C", 0.1667, 0.8333, 0.1608], ["C", 0.0, 0.0, 0.1608], ["C", 0.1667, 0.3333, 0.1608], ["C", 0.3333, 0.6667, 0.1608], ["C", 0.3333, 0.1667, 0.1608], ["C", 0.5, 0.5, 0.1608], ["C", 0.6667, 0.8333, 0.1608], ["C", 0.5, 1.0, 0.1608], ["C", 0.6667, 0.3333, 0.1608], ["C", 0.8333, 0.6667, 0.1608], ["C", 0.8333, 0.1667, 0.1608], ["Si", 1.0, 0.5, 0.198], ["Si", 0.1667, 0.8333, 0.198], ["Si", 0.0, 0.0, 0.198], ["Si", 0.1667, 0.3333, 0.198], ["Si", 0.3333, 0.6667, 0.198], ["Si", 0.3333, 0.1667, 0.198], ["Si", 0.5, 0.5, 0.198], ["Si", 0.6667, 0.8333, 0.198], ["Si", 0.5, 1.0, 0.198], ["Si", 0.6667, 0.3333, 0.198], ["Si", 0.8333, 0.6667, 0.198], ["Si", 0.8333, 0.1667, 0.198], ["C", 0.1667, 0.6667, 0.2104], ["C", 0.3333, 0.0, 0.2104], ["C", 0.1667, 0.1667, 0.2104], ["C", 0.3333, 0.5, 0.2104], ["C", 0.5, 0.8333, 0.2104], ["C", 0.5, 0.3333, 0.2104], ["C", 0.6667, 0.6667, 0.2104], ["C", 0.8333, 0.0, 0.2104], ["C", 0.6667, 0.1667, 0.2104], ["C", 0.8333, 0.5, 0.2104], ["C", 0.0, 0.8333, 0.2104], ["C", 0.0, 0.3333, 0.2104], ["H", 0.1667, 0.6667, 0.2314], ["H", 0.3333, 0.0, 0.2314], ["H", 0.1667, 0.1667, 0.2314], ["H", 0.3333, 0.5, 0.2314], ["H", 0.5, 0.8333, 0.2314], ["H", 0.5, 0.3333, 0.2314], ["H", 0.6667, 0.6667, 0.2314], ["H", 0.8333, 0.0, 0.2314], ["H", 0.6667, 0.1667, 0.2314], ["H", 0.8333, 0.5, 0.2314], ["H", 0.0, 0.8333, 0.2314], ["H", 0.0, 0.3333, 0.2314], ["O", 0.167, 0.8903, 0.9697], ["Ti", 0.9026, 0.3633, 0.8885], ["Ba", 0.8415, 0.2653, 0.8184], ["O", 0.7104, 0.7234, 0.637], ["O", 0.4256, 0.5619, 0.6589], ["O", 0.5143, 0.4985, 0.86], ["Ti", 0.9709, 0.6091, 0.6502], ["O", 0.3851, 0.284, 0.9008], ["Ba", 0.2849, 0.1493, 0.9439], ["O", 0.4222, 0.15, 0.719], ["O", 0.5003, 0.9267, 0.6562], ["O", 0.3946, 0.9309, 0.897], ["O", 0.6823, 0.3787, 0.82], ["Ti", 0.9171, 0.2596, 0.6684], ["O", 0.7339, 0.6912, 0.8091], ["O", 0.1574, 0.8503, 0.5715], ["O", 0.7548, 0.214, 0.6424], ["Ti", 0.7791, 0.9906, 0.5896], ["O", 0.2655, 0.1538, 0.8267], ["O", 0.9332, 0.4444, 0.8562], ["Ti", 0.8189, 0.8299, 0.725], ["O", 0.0244, 0.467, 0.6543], ["O", 0.4874, 0.0474, 0.968], ["Ba", 0.5658, 0.3352, 0.614], ["Ba", 0.2398, 0.5981, 0.8654], ["O", 0.018, 0.4342, 0.7801], ["O", 0.61, 0.9526, 0.6063], ["O", 0.0137, 0.281, 0.8922], ["O", 0.3718, 0.561, 0.9015], ["O", 0.562, 0.3983, 0.7568], ["Ba", 0.4651, 0.5748, 0.7406], ["O", 0.7874, 0.0401, 0.6722], ["Ti", 0.8367, 0.8824, 0.817], ["Ba", 0.7942, 0.598, 0.8579], ["O", 0.3235, 0.6786, 0.9651], ["O", 0.8159, 0.1751, 0.9656], ["Ti", 0.1862, 0.4514, 0.7924], ["O", 0.674, 0.5703, 0.9064], ["Ba", 0.16, 0.1691, 0.6046], ["Ti", 0.6759, 0.0174, 0.6425], ["O", 0.7118, 0.8887, 0.7432], ["O", 0.508, 0.4525, 0.9667], ["O", 0.9636, 0.9862, 0.5717], ["Ti", 0.4785, 0.202, 0.7525], ["Ba", 0.1693, 0.8759, 0.7314], ["Ti", 0.4844, 0.4817, 0.8948], ["Ba", 0.4763, 0.4356, 0.8132], ["O", 0.2536, 0.4138, 0.7165], ["Ti", 0.1895, 0.1155, 0.795], ["O", 0.6116, 0.1499, 0.758], ["O", 0.3052, 0.0781, 0.772], ["O", 0.9922, 0.5412, 0.5696], ["Ba", 0.4782, 0.1474, 0.871], ["O", 0.8957, 0.8855, 0.8499], ["O", 0.8752, 0.0385, 0.6198], ["O", 0.6766, 0.8475, 0.9656], ["O", 0.159, 0.3495, 0.5729], ["Ba", 0.821, 0.542, 0.7818], ["O", 0.9922, 0.9794, 0.7144], ["O", 0.993, 0.5045, 0.9667], ["O", 0.883, 0.3008, 0.701], ["O", 0.3234, 0.1468, 0.6363], ["O", 0.1766, 0.4323, 0.8268], ["Ba", 0.1585, 0.445, 0.9361], ["O", 0.3385, 0.7009, 0.5714], ["Ba", 0.327, 0.2692, 0.6801], ["O", 0.3602, 0.6089, 0.7842], ["O", 0.7131, 0.2489, 0.8991], ["Ba", 0.7433, 0.4249, 0.942], ["Ba", 0.6079, 0.9962, 0.931], ["O", 0.1626, 0.2791, 0.9692], ["Ba", 0.949, 0.3689, 0.6035], ["O", 0.8429, 0.6714, 0.9673], ["Ba", 0.1032, 0.1154, 0.8741], ["Ba", 0.2489, 0.6031, 0.6868], ["Ba", 0.3306, 0.9335, 0.612], ["Ba", 0.1791, 0.7845, 0.9268], ["O", 0.6766, 0.8169, 0.5698], ["O", 0.0701, 0.2355, 0.665], ["O", 0.7385, 0.9805, 0.813], ["Ba", 0.9576, 0.9343, 0.6617], ["O", 0.6933, 0.7227, 0.6973], ["O", 0.6024, 0.4479, 0.6704], ["O", 0.3512, 0.7958, 0.7246], ["O", 0.9574, 0.6726, 0.6827], ["Ti", 0.6121, 0.6201, 0.6653], ["Ba", 0.5401, 0.8965, 0.7785], ["Ba", 0.7593, 0.4635, 0.7087], ["O", 0.0855, 0.9707, 0.9146], ["O", 0.5204, 0.5057, 0.573], ["Ba", 0.8986, 0.7101, 0.5919], ["O", 0.9872, 0.5269, 0.9084], ["O", 0.0812, 0.7745, 0.632], ["Ba", 0.4638, 0.6504, 0.6062], ["O", 0.8222, 0.1516, 0.5698], ["O", 0.8634, 0.7051, 0.7408], ["O", 0.348, 0.1645, 0.5733], ["Ba", 0.8281, 0.8143, 0.9303], ["O", 0.195, 0.283, 0.7814], ["Ba", 0.0221, 0.2293, 0.7352], ["O", 0.005, 0.9671, 0.7951], ["O", 0.6883, 0.3351, 0.5716], ["O", 0.8278, 0.5194, 0.6269], ["Ba", 0.5805, 0.0079, 0.7073]]}, "structure_after_r2scan": {"lattice_angstrom": [[9.228, 5.328, 0.0], [-9.228, 5.328, 0.0], [0.0, 0.0, 50.868]], "sites_fractional": [["Si", 0.0019, 0.5096, 0.5392], ["Si", 0.1668, 0.8326, 0.5403], ["Si", 0.9962, 0.9995, 0.5398], ["Si", 0.1668, 0.3375, 0.5417], ["Si", 0.3315, 0.67, 0.5409], ["Si", 0.3377, 0.1679, 0.5417], ["Si", 0.4997, 0.4958, 0.5416], ["Si", 0.6686, 0.8297, 0.5376], ["Si", 0.5003, 0.9993, 0.5318], ["Si", 0.6674, 0.3336, 0.5406], ["Si", 0.8315, 0.6647, 0.5298], ["Si", 0.8334, 0.1648, 0.5377], ["C", 0.1688, 0.67, 0.5261], ["C", 0.3329, 0.9998, 0.5268], ["C", 0.1671, 0.1667, 0.5286], ["C", 0.335, 0.5023, 0.5283], ["C", 0.5021, 0.8325, 0.5263], ["C", 0.501, 0.3326, 0.5274], ["C", 0.6632, 0.6626, 0.5256], ["C", 0.8325, 0.9986, 0.5255], ["C", 0.6674, 0.1675, 0.5262], ["C", 0.8313, 0.498, 0.5253], ["C", 0.9998, 0.834, 0.5265], ["C", 0.999, 0.3363, 0.5275], ["Si", 0.1674, 0.6668, 0.4897], ["Si", 0.3329, 0.9999, 0.4891], ["Si", 0.1671, 0.1677, 0.4907], ["Si", 0.3328, 0.4994, 0.4907], ["Si", 0.5001, 0.8327, 0.4888], ["Si", 0.4994, 0.3332, 0.4904], ["Si", 0.6648, 0.6652, 0.4884], ["Si", 0.8339, 0.0003, 0.489], ["Si", 0.6667, 0.1673, 0.4887], ["Si", 0.8325, 0.4987, 0.4884], ["Si", 0.0009, 0.834, 0.4888], ["Si", 0.001, 0.3343, 0.4901], ["C", 0.1667, 0.5, 0.477], ["C", 0.3333, 0.8333, 0.477], ["C", 0.1667, 1.0, 0.477], ["C", 0.3333, 0.3333, 0.477], ["C", 0.5, 0.6667, 0.477], ["C", 0.5, 0.1667, 0.477], ["C", 0.6667, 0.5, 0.477], ["C", 0.8333, 0.8333, 0.477], ["C", 0.6667, 1.0, 0.477], ["C", 0.8333, 0.3333, 0.477], ["C", 0.0, 0.6667, 0.477], ["C", 0.0, 0.1667, 0.477], ["Si", 0.1667, 0.5, 0.4397], ["Si", 0.3333, 0.8333, 0.4397], ["Si", 0.1667, 1.0, 0.4397], ["Si", 0.3333, 0.3333, 0.4397], ["Si", 0.5, 0.6667, 0.4397], ["Si", 0.5, 0.1667, 0.4397], ["Si", 0.6667, 0.5, 0.4397], ["Si", 0.8333, 0.8333, 0.4397], ["Si", 0.6667, 1.0, 0.4397], ["Si", 0.8333, 0.3333, 0.4397], ["Si", 0.0, 0.6667, 0.4397], ["Si", 0.0, 0.1667, 0.4397], ["C", 0.1667, 0.6667, 0.4273], ["C", 0.3333, 0.0, 0.4273], ["C", 0.1667, 0.1667, 0.4273], ["C", 0.3333, 0.5, 0.4273], ["C", 0.5, 0.8333, 0.4273], ["C", 0.5, 0.3333, 0.4273], ["C", 0.6667, 0.6667, 0.4273], ["C", 0.8333, 0.0, 0.4273], ["C", 0.6667, 0.1667, 0.4273], ["C", 0.8333, 0.5, 0.4273], ["C", 0.0, 0.8333, 0.4273], ["C", 0.0, 0.3333, 0.4273], ["Si", 0.1667, 0.6667, 0.3902], ["Si", 0.3333, 0.0, 0.3902], ["Si", 0.1667, 0.1667, 0.3902], ["Si", 0.3333, 0.5, 0.3902], ["Si", 0.5, 0.8333, 0.3902], ["Si", 0.5, 0.3333, 0.3902], ["Si", 0.6667, 0.6667, 0.3902], ["Si", 0.8333, 0.0, 0.3902], ["Si", 0.6667, 0.1667, 0.3902], ["Si", 0.8333, 0.5, 0.3902], ["Si", 0.0, 0.8333, 0.3902], ["Si", 0.0, 0.3333, 0.3902], ["C", 1.0, 0.5, 0.378], ["C", 0.1667, 0.8333, 0.378], ["C", 0.0, 0.0, 0.378], ["C", 0.1667, 0.3333, 0.378], ["C", 0.3333, 0.6667, 0.378], ["C", 0.3333, 0.1667, 0.378], ["C", 0.5, 0.5, 0.378], ["C", 0.6667, 0.8333, 0.378], ["C", 0.5, 1.0, 0.378], ["C", 0.6667, 0.3333, 0.378], ["C", 0.8333, 0.6667, 0.378], ["C", 0.8333, 0.1667, 0.378], ["Si", 1.0, 0.5, 0.3407], ["Si", 0.1667, 0.8333, 0.3407], ["Si", 0.0, 0.0, 0.3407], ["Si", 0.1667, 0.3333, 0.3407], ["Si", 0.3333, 0.6667, 0.3407], ["Si", 0.3333, 0.1667, 0.3407], ["Si", 0.5, 0.5, 0.3407], ["Si", 0.6667, 0.8333, 0.3407], ["Si", 0.5, 1.0, 0.3407], ["Si", 0.6667, 0.3333, 0.3407], ["Si", 0.8333, 0.6667, 0.3407], ["Si", 0.8333, 0.1667, 0.3407], ["C", 0.1667, 0.6667, 0.3283], ["C", 0.3333, 0.0, 0.3283], ["C", 0.1667, 0.1667, 0.3283], ["C", 0.3333, 0.5, 0.3283], ["C", 0.5, 0.8333, 0.3283], ["C", 0.5, 0.3333, 0.3283], ["C", 0.6667, 0.6667, 0.3283], ["C", 0.8333, 0.0, 0.3283], ["C", 0.6667, 0.1667, 0.3283], ["C", 0.8333, 0.5, 0.3283], ["C", 0.0, 0.8333, 0.3283], ["C", 0.0, 0.3333, 0.3283], ["H", 0.1667, 0.6667, 0.3073], ["H", 0.3333, 0.0, 0.3073], ["H", 0.1667, 0.1667, 0.3073], ["H", 0.3333, 0.5, 0.3073], ["H", 0.5, 0.8333, 0.3073], ["H", 0.5, 0.3333, 0.3073], ["H", 0.6667, 0.6667, 0.3073], ["H", 0.8333, 0.0, 0.3073], ["H", 0.6667, 0.1667, 0.3073], ["H", 0.8333, 0.5, 0.3073], ["H", 0.0, 0.8333, 0.3073], ["H", 0.0, 0.3333, 0.3073], ["Si", 0.0084, 0.503, 0.998], ["Si", 0.1639, 0.8393, 0.9991], ["Si", 0.9971, 0.9978, 0.0065], ["Si", 0.1635, 0.3266, 0.9987], ["Si", 0.3344, 0.6752, 0.9966], ["Si", 0.3337, 0.1635, 0.0086], ["Si", 0.496, 0.4969, 0.9962], ["Si", 0.6663, 0.8335, 0.9971], ["Si", 0.4987, 0.0084, 0.9986], ["Si", 0.6675, 0.3322, 0.0078], ["Si", 0.8287, 0.6639, 0.998], ["Si", 0.8337, 0.1741, 0.9971], ["C", 0.1677, 0.6728, 0.0114], ["C", 0.3321, 0.9979, 0.0139], ["C", 0.1668, 0.1641, 0.0139], ["C", 0.3313, 0.5003, 0.0099], ["C", 0.5024, 0.8396, 0.0106], ["C", 0.4995, 0.3339, 0.013], ["C", 0.6629, 0.6643, 0.0107], ["C", 0.8329, 0.004, 0.0111], ["C", 0.6671, 0.1664, 0.0132], ["C", 0.8351, 0.5004, 0.0117], ["C", 0.9942, 0.8298, 0.0128], ["C", 0.0012, 0.3335, 0.0116], ["Si", 0.1674, 0.6675, 0.0484], ["Si", 0.3331, 0.998, 0.0506], ["Si", 0.1662, 0.1664, 0.0512], ["Si", 0.3331, 0.5018, 0.0477], ["Si", 0.5, 0.8338, 0.048], ["Si", 0.5002, 0.3343, 0.0509], ["Si", 0.6648, 0.6664, 0.048], ["Si", 0.8326, 0.0005, 0.0492], ["Si", 0.6674, 0.1659, 0.0501], ["Si", 0.8345, 0.5003, 0.0496], ["Si", 0.998, 0.8316, 0.0499], ["Si", 0.0007, 0.3342, 0.0485], ["C", 0.1667, 0.5, 0.0618], ["C", 0.3333, 0.8333, 0.0618], ["C", 0.1667, 1.0, 0.0618], ["C", 0.3333, 0.3333, 0.0618], ["C", 0.5, 0.6667, 0.0618], ["C", 0.5, 0.1667, 0.0618], ["C", 0.6667, 0.5, 0.0618], ["C", 0.8333, 0.8333, 0.0618], ["C", 0.6667, 1.0, 0.0618], ["C", 0.8333, 0.3333, 0.0618], ["C", 0.0, 0.6667, 0.0618], ["C", 0.0, 0.1667, 0.0618], ["Si", 0.1667, 0.5, 0.099], ["Si", 0.3333, 0.8333, 0.099], ["Si", 0.1667, 1.0, 0.099], ["Si", 0.3333, 0.3333, 0.099], ["Si", 0.5, 0.6667, 0.099], ["Si", 0.5, 0.1667, 0.099], ["Si", 0.6667, 0.5, 0.099], ["Si", 0.8333, 0.8333, 0.099], ["Si", 0.6667, 1.0, 0.099], ["Si", 0.8333, 0.3333, 0.099], ["Si", 0.0, 0.6667, 0.099], ["Si", 0.0, 0.1667, 0.099], ["C", 0.1667, 0.6667, 0.1114], ["C", 0.3333, 0.0, 0.1114], ["C", 0.1667, 0.1667, 0.1114], ["C", 0.3333, 0.5, 0.1114], ["C", 0.5, 0.8333, 0.1114], ["C", 0.5, 0.3333, 0.1114], ["C", 0.6667, 0.6667, 0.1114], ["C", 0.8333, 0.0, 0.1114], ["C", 0.6667, 0.1667, 0.1114], ["C", 0.8333, 0.5, 0.1114], ["C", 0.0, 0.8333, 0.1114], ["C", 0.0, 0.3333, 0.1114], ["Si", 0.1667, 0.6667, 0.1485], ["Si", 0.3333, 0.0, 0.1485], ["Si", 0.1667, 0.1667, 0.1485], ["Si", 0.3333, 0.5, 0.1485], ["Si", 0.5, 0.8333, 0.1485], ["Si", 0.5, 0.3333, 0.1485], ["Si", 0.6667, 0.6667, 0.1485], ["Si", 0.8333, 0.0, 0.1485], ["Si", 0.6667, 0.1667, 0.1485], ["Si", 0.8333, 0.5, 0.1485], ["Si", 0.0, 0.8333, 0.1485], ["Si", 0.0, 0.3333, 0.1485], ["C", 1.0, 0.5, 0.1608], ["C", 0.1667, 0.8333, 0.1608], ["C", 0.0, 0.0, 0.1608], ["C", 0.1667, 0.3333, 0.1608], ["C", 0.3333, 0.6667, 0.1608], ["C", 0.3333, 0.1667, 0.1608], ["C", 0.5, 0.5, 0.1608], ["C", 0.6667, 0.8333, 0.1608], ["C", 0.5, 1.0, 0.1608], ["C", 0.6667, 0.3333, 0.1608], ["C", 0.8333, 0.6667, 0.1608], ["C", 0.8333, 0.1667, 0.1608], ["Si", 1.0, 0.5, 0.198], ["Si", 0.1667, 0.8333, 0.198], ["Si", 0.0, 0.0, 0.198], ["Si", 0.1667, 0.3333, 0.198], ["Si", 0.3333, 0.6667, 0.198], ["Si", 0.3333, 0.1667, 0.198], ["Si", 0.5, 0.5, 0.198], ["Si", 0.6667, 0.8333, 0.198], ["Si", 0.5, 1.0, 0.198], ["Si", 0.6667, 0.3333, 0.198], ["Si", 0.8333, 0.6667, 0.198], ["Si", 0.8333, 0.1667, 0.198], ["C", 0.1667, 0.6667, 0.2104], ["C", 0.3333, 0.0, 0.2104], ["C", 0.1667, 0.1667, 0.2104], ["C", 0.3333, 0.5, 0.2104], ["C", 0.5, 0.8333, 0.2104], ["C", 0.5, 0.3333, 0.2104], ["C", 0.6667, 0.6667, 0.2104], ["C", 0.8333, 0.0, 0.2104], ["C", 0.6667, 0.1667, 0.2104], ["C", 0.8333, 0.5, 0.2104], ["C", 0.0, 0.8333, 0.2104], ["C", 0.0, 0.3333, 0.2104], ["H", 0.1667, 0.6667, 0.2314], ["H", 0.3333, 0.0, 0.2314], ["H", 0.1667, 0.1667, 0.2314], ["H", 0.3333, 0.5, 0.2314], ["H", 0.5, 0.8333, 0.2314], ["H", 0.5, 0.3333, 0.2314], ["H", 0.6667, 0.6667, 0.2314], ["H", 0.8333, 0.0, 0.2314], ["H", 0.6667, 0.1667, 0.2314], ["H", 0.8333, 0.5, 0.2314], ["H", 0.0, 0.8333, 0.2314], ["H", 0.0, 0.3333, 0.2314], ["O", 0.1643, 0.8849, 0.9694], ["Ti", 0.9549, 0.3684, 0.8875], ["Ba", 0.8655, 0.2304, 0.823], ["O", 0.7052, 0.688, 0.6355], ["O", 0.429, 0.5399, 0.6602], ["O", 0.5288, 0.4913, 0.8577], ["Ti", 0.0094, 0.5999, 0.6493], ["O", 0.4018, 0.2906, 0.8998], ["Ba", 0.3019, 0.1353, 0.9411], ["O", 0.4336, 0.1018, 0.7165], ["O", 0.5192, 0.9145, 0.6563], ["O", 0.4094, 0.9867, 0.9064], ["O", 0.7134, 0.3534, 0.8213], ["Ti", 0.9426, 0.2393, 0.6666], ["O", 0.7685, 0.6635, 0.8065], ["O", 0.1586, 0.85, 0.5711], ["O", 0.7781, 0.2053, 0.6429], ["Ti", 0.784, 0.9806, 0.589], ["O", 0.3016, 0.1224, 0.825], ["O", 0.9896, 0.4615, 0.8561], ["Ti", 0.8315, 0.788, 0.7254], ["O", 0.059, 0.4533, 0.6499], ["O", 0.491, 0.0509, 0.9686], ["Ba", 0.5747, 0.3458, 0.6134], ["Ba", 0.2771, 0.5497, 0.8593], ["O", 0.0277, 0.3686, 0.7795], ["O", 0.6186, 0.9523, 0.6061], ["O", 0.0914, 0.3138, 0.8885], ["O", 0.4373, 0.5939, 0.901], ["O", 0.5865, 0.3564, 0.7542], ["Ba", 0.4699, 0.5257, 0.7429], ["O", 0.8071, 0.0275, 0.6722], ["Ti", 0.8642, 0.8574, 0.813], ["Ba", 0.8292, 0.5895, 0.8553], ["O", 0.3373, 0.6918, 0.9654], ["O", 0.8095, 0.1794, 0.9665], ["Ti", 0.1965, 0.3939, 0.7929], ["O", 0.7078, 0.5535, 0.9035], ["Ba", 0.1654, 0.1655, 0.6058], ["Ti", 0.6922, 0.0078, 0.6421], ["O", 0.7179, 0.8354, 0.7442], ["O", 0.4886, 0.4546, 0.966], ["O", 0.9657, 0.9824, 0.5714], ["Ti", 0.4995, 0.1594, 0.7494], ["Ba", 0.1826, 0.8357, 0.7285], ["Ti", 0.5192, 0.4854, 0.8931], ["Ba", 0.5101, 0.4059, 0.8118], ["O", 0.2636, 0.3613, 0.7183], ["Ti", 0.2243, 0.082, 0.7933], ["O", 0.6327, 0.107, 0.7535], ["O", 0.335, 0.0361, 0.7707], ["O", 0.9949, 0.541, 0.5696], ["Ba", 0.5161, 0.1648, 0.8717], ["O", 0.9253, 0.8713, 0.846], ["O", 0.8734, 0.0083, 0.62], ["O", 0.684, 0.845, 0.966], ["O", 0.1605, 0.3442, 0.5732], ["Ba", 0.8424, 0.4939, 0.7795], ["O", 0.0002, 0.9424, 0.7146], ["O", 0.015, 0.5051, 0.9669], ["O", 0.9388, 0.3027, 0.6992], ["O", 0.3438, 0.1438, 0.6337], ["O", 0.1609, 0.3487, 0.8266], ["Ba", 0.2273, 0.4665, 0.936], ["O", 0.3431, 0.7019, 0.5716], ["Ba", 0.3387, 0.232, 0.6799], ["O", 0.3653, 0.5652, 0.7895], ["O", 0.7634, 0.2352, 0.8944], ["Ba", 0.7833, 0.41, 0.9409], ["Ba", 0.6115, 0.9884, 0.9328], ["O", 0.1529, 0.2727, 0.969], ["Ba", 0.9484, 0.3588, 0.6019], ["O", 0.8393, 0.6552, 0.9669], ["Ba", 0.1277, 0.1002, 0.8716], ["Ba", 0.2373, 0.5435, 0.6908], ["Ba", 0.3478, 0.9357, 0.6086], ["Ba", 0.182, 0.7779, 0.927], ["O", 0.6747, 0.8114, 0.5694], ["O", 0.0898, 0.2083, 0.6608], ["O", 0.7597, 0.9493, 0.8095], ["Ba", 0.96, 0.9045, 0.6621], ["O", 0.7168, 0.6978, 0.6956], ["O", 0.606, 0.4212, 0.6695], ["O", 0.3668, 0.7464, 0.7276], ["O", 0.0039, 0.65, 0.6835], ["Ti", 0.6144, 0.5928, 0.665], ["Ba", 0.5444, 0.856, 0.7774], ["Ba", 0.7799, 0.4358, 0.7045], ["O", 0.0827, 0.9564, 0.9135], ["O", 0.5195, 0.5037, 0.573], ["Ba", 0.9092, 0.7054, 0.5938], ["O", 0.0137, 0.5121, 0.9111], ["O", 0.103, 0.7698, 0.6313], ["Ba", 0.4619, 0.6439, 0.6072], ["O", 0.8214, 0.1433, 0.5697], ["O", 0.8809, 0.6617, 0.7392], ["O", 0.3508, 0.1624, 0.573], ["Ba", 0.8252, 0.7978, 0.9298], ["O", 0.2406, 0.2535, 0.7793], ["Ba", 0.0236, 0.1849, 0.7366], ["O", 0.0354, 0.9448, 0.7915], ["O", 0.6927, 0.3341, 0.5714], ["O", 0.8507, 0.5126, 0.6296], ["Ba", 0.5883, 0.9536, 0.7069]]}, "definitions": "The barrier for holes is the channel's valence edge less the insulator's, and that for electrons is the insulator's conduction edge less the channel's. By our own rule, the glass's valence edge passes over one filled level for every 20 anions, which in oxides usually puts it 0.2 to 0.7 eV under the highest, and with nitrogen can put it further. Its conduction edge passes over up to as many empty levels that are spread over fewer than ten atoms.", "run_times": ["r²SCAN and HSE06 on the channel's crystal (8 atoms): 8 s on 16 vCPUs (Intel Xeon).", "melt, quench and vibrations of the glass with PET-MAD, 6 runs (92 atoms): 1,592 to 2,067 s each on 4 vCPUs (AMD EPYC).", "r²SCAN relaxation of the glass in the DFT code, 6 runs (92 atoms): 388 to 968 s each on 16 vCPUs (Intel Xeon).", "levels of the glass in the DFT code, once with HSE06 and twice with dielectric-dependent PBE0, 6 runs (92 atoms): 387 to 538 s each on 16 vCPUs (Intel Xeon).", "melt and quench of the insulator on the channel with PET-MAD, 10 runs (272 atoms): 1,308 to 2,145 s each on 16 vCPUs (AMD EPYC).", "r²SCAN relaxation of the stack in the DFT code, 10 runs (368 atoms): 304 to 616 s each on 16 vCPUs (Intel Xeon)."]}